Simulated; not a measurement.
{"formula": "Ac2MnN4", "space_group": "P2_1/m", "property": "magnetic ground state among collinear orders", "method": {"name": "r²SCAN", "program": "dft", "known_error": "On metals of V to Ni other than oxides and halides in our tests, it told rightly whether a magnet has a net moment or is an antiferromagnet in 82 of 96, made strong magnets' net moments 14% too large on average, and gave moments to 13 of 22 that have no magnetic order."}, "notes": ["The moments are spins alone, and a site's is that within a sphere whose radius is about 0.4 of its atom's shortest bond.", "The values with spin–orbit coupling rest on a further run, with no atom moved and the spins started along c. All the others leave it out.", "The polarisation is averaged over about 0.1 eV.", "r²SCAN can give a metal moments that are too large, or that the real one lacks, and can choose the wrong order."], "caution": "Some of these results are doubtful; see the notes after them.", "structure": {"cell": {"a": 5.8, "b": 5.55, "c": 7.616, "beta": 107.26}, "sites": [["Mn", "2e", 0.2185, 0.25, 0.283], ["Ac", "2e", 0.7227, 0.25, 0.9469], ["Ac", "2e", 0.7828, 0.25, 0.4705], ["N", "2e", 0.3521, 0.25, 0.5166], ["N", "2e", 0.4301, 0.25, 0.1624], ["N", "4f", 0.0318, 0.0069, 0.2262]], "relaxed_in": "r²SCAN", "starting_structure": "a calculated one from the Alexandria database"}, "values": {"magnetic_order": "ferromagnetic", "kind_of_order_is_decided_in_this_method": true, "net_moment_μB_per_formula_unit": 1.0, "magnetisation_T": 0.1, "site_moments_μB": {"Mn": 0.81}, "spin_polarisation_at_fermi_level_percent": 100, "whole_band_gap_of_the_insulating_spin_eV": 2.03, "with_spin_orbit": {"sizes_of_spin_moments_μB": {"Mn": 0.81}, "net_spin_moment_μB_per_formula_unit": 1.0}, "without_it_on_the_same_k_points": {"sizes_of_spin_moments_μB": {"Mn": 0.81}, "net_spin_moment_μB_per_formula_unit": 1.0}, "list_of_orders": [{"order": "parallel spins", "energy_meV_per_magnetic_atom": 0}, {"order": "spins opposed in none of the Mn–Mn pairs at 4.78 Å, all at 5.12 Å and none at 5.48 Å", "energy_meV_per_magnetic_atom": 8.6}, {"order": "spins opposed in all of the Mn–Mn pairs at 4.78 Å, none at 5.12 Å and none at 5.48 Å", "energy_meV_per_magnetic_atom": 16.2}, {"order": "spins opposed in none of the Mn–Mn pairs at 4.78 Å, none at 5.12 Å and all at 5.48 Å", "energy_meV_per_magnetic_atom": 17.2}]}, "ground_state": {"method": "r²SCAN", "program": "dft", "energy_above_hull_meV_per_atom": 78}, "notes_on_the_results": {"notes": ["By their coarse meshes of k-points, the list's energies can be several meV off.", "The crystal lies 78 meV per atom above another structure of this formula, one built by analogy with a form of Ac₂FeN₄, in space group Pnma.", "This is the lowest state found from 16 collinear starts. The list's distances and energies, per Mn, are from rougher runs with fewer k-points, on the structure relaxed from parallel spins. With the two compared states relaxed and with the full k-points, the best other state lies 8.1 meV per Mn higher. The list leaves out further states, from +17.8 up.", "It is a half-metal, with its gap in the minority spin."]}}